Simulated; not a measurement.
{"step": "H2O* → OH* + H*", "face": "PtSi(011)", "about": "Part of a network of reactions for the thermal atomic layer deposition of PtSi on itself. The slab was cut from the crystal at rev-vdW-DF2's lattice (a = 5.657, b = 3.626, c = 5.967 Å), and is 8.2 Å thick, with its lowest 50% of atoms held and Si outermost. In rev-vdW-DF2 it had the lowest surface energy of 37 endings of 9 low-index faces that aren't polar, each in its smallest cell, at chemical potentials midway between those of the film's equilibria with its two neighbouring solids. In rev-vdW-DF2's tests of this slab with Cl, CO and an adatom, a finer k-mesh than the energies' moved an energy of adsorption by up to 0.02 eV (1.4%), and more held layers by 0.11 eV (9.7%), where the percentages are of those energies' mean size.", "method": "Plane-wave PAW DFT in our DFT code. rev-vdW-DF2 made the structures and vibrations, from starts that learned potentials proposed, and r²SCAN+rVV10, optB88-vdW and RPBE are single points on those structures. optB88-vdW is close kin to rev-vdW-DF2, so their agreement shows little, and RPBE has no dispersion, so it binds large fragments too weakly. A star marks what is adsorbed. Each fragment is alone in its cell on a clean face, where a film that grows is crowded and rough. Energies are electronic, with no zero-point energy unless they say so. The slab is Pt48Si48, with its lowest 48 atoms held, in a cell of 1.58 nm² by 22.5 Å, with a dipole correction. Its k-mesh is 2×2 shifted for structures and 2×2 shifted for energies, which are extrapolated from a Gaussian smearing of 0.2 eV. Each energy had a search for lower electronic states. rev-vdW-DF2's also tested for a magnet, and the other methods have spin only where it found one. Wavenumbers are with the slab held still, so by the reduced mass the stretch of a bond to one of its atoms is too low, by up to about half where that atom is much the lighter. Reactants and products are each at their lowest found, and apart, from runs that aren't among those timed here. Free molecules and solids were relaxed in rev-vdW-DF2 too, in cells and meshes of their own, and each method has one cutoff for them and the slab. Atoms count as bonded within 1.22 times the sum of their covalent radii plus 0.1 Å, and hollows of different stacking aren't told apart.", "search": "The learned potential PET-MAD began 18 scans and 40 guesses with the bonds half made, and refined the lowest, which it also tried at 24 other places. Another learned potential climbed from 32 copies of the lowest tops. DFT tried 4 of the lowest paths, and a lower one may exist. Moves between sites and conformers are taken to be faster than the step. One calculator jumped between all these structures, which is the likely cause of any warning on its trajectory's energy.", "known_errors": ["Against 15 barriers of small molecules on Ru, Rh, Ir and NiAl, derived from measurements (three are those of functionals that match molecular beams, one of them RPBE), the mean absolute error was 0.41 eV (46% of the mean size) in rev-vdW-DF2, 0.50 (55%) in r²SCAN+rVV10, 0.35 (39%) in optB88-vdW and 0.16 (18%) in RPBE. On average rev-vdW-DF2 put the 7 from the gas 0.56 eV (77%) too low, the 5 splittings on the surface 0.29 eV (31%) too low and the 3 recombinations 0.28 eV (22%) too high. In rev-vdW-DF2, 29 differences between them of over 0.2 eV (0.87 on average) were 58% off, and 86% had the right sign. So rev-vdW-DF2 missed our pass mark (0.2 eV and 25%, with differences under 50% off and 85% right in sign). RPBE met it. Trends between faces are barely tested. No measured case had a halogen, a precursor or a large ligand, or was on Mo or a silicide.", "A random 162 steps were searched again on PET-MAD alone, about three times as hard and from another seed. In rev-vdW-DF2 its top was over 0.1 eV lower (about 14% of a typical barrier) in 24, and that much higher in 11. Only 10 of the lower ones were converged saddles that lead to the products, and those were at most 0.5 eV lower.", "As a test of the program alone, VASP made r²SCAN+rVV10 single points on the same structures for 1099 steps of smaller fragments without spin. Its barriers differed from our DFT code's by a mean 0.004 eV (0.6% of their mean size), and by at most 0.03."], "outcome": "The top is a saddle that was converged on DFT's forces, with a negative curvature along its mode. DFT relaxations from its two sides gave the structures before and after it. Those could stop at 0.05 eV/Å, so either may be a shelf and no true minimum.", "top_above_the_reactants_eV": {"rev-vdW-DF2": 0.3, "r²SCAN+rVV10": 0.31, "optB88-vdW": 0.32, "RPBE": 0.36, "range": "0.06 eV, 19% of their mean size (0.02 eV without RPBE)"}, "top_above_the_free_molecule_eV": {"rev-vdW-DF2": -0.24, "r²SCAN+rVV10": -0.4, "optB88-vdW": -0.19, "RPBE": 0.2, "range": "0.60 eV, 233% of their mean size (0.21 eV without RPBE)", "signs": "differ, but only by RPBE's"}, "reaction_energy_eV": {"rev-vdW-DF2": -1.58, "r²SCAN+rVV10": -1.81, "optB88-vdW": -1.65, "RPBE": -1.65, "range": "0.23 eV, 14% of their mean size (0.23 eV without RPBE)", "signs": "agree"}, "rates": {"about": "By transition-state theory, at kT/h over the highest in free energy of the top and the two sides, with no tunnelling, diffusion or count of equivalent paths. Where two fragments meet, a constant is per site, and is to be multiplied by both coverages. The adsorbate's atoms vibrate harmonically on a rigid slab, with imaginary modes and those under 50 cm⁻¹ raised to that, which understates the entropy of what is loosely bound.", "°C": [200, 300, 400], "forward": {"rev-vdW-DF2_zero_point_change_to_the_top_eV": -0.14, "rev-vdW-DF2_prefactor_over_the_top_at_300_°C_per_s": "1.1e+12", "log10_rate_constant_per_s": {"rev-vdW-DF2": [10.4, 10.7, 10.9], "r²SCAN+rVV10": [10.3, 10.6, 10.8], "optB88-vdW": [10.2, 10.6, 10.8], "RPBE": [9.8, 10.2, 10.5], "range": [0.6, 0.5, 0.4], "range_without_RPBE": [0.2, 0.1, 0.1]}}, "backward": {"rev-vdW-DF2_zero_point_change_to_the_top_eV": -0.05, "rev-vdW-DF2_prefactor_over_the_top_at_300_°C_per_s": "2.6e+12", "log10_rate_constant_per_s": {"rev-vdW-DF2": [-7.1, -3.7, -1.3], "r²SCAN+rVV10": [-9.7, -5.8, -3.1], "optB88-vdW": [-8.1, -4.5, -2.0], "RPBE": [-8.4, -4.8, -2.2], "range": [2.6, 2.1, 1.8], "range_without_RPBE": [2.6, 2.1, 1.8]}}, "from_the_gas": {"about": "Of an ideal gas that is trapped at every collision, and then either leaves or takes this step, on 15 sites a nm².", "collisions_per_site_and_s_at_10_Pa": [19000.0, 17000.0, 16000.0], "log10_chance_per_collision": {"rev-vdW-DF2": [-0.3, -0.6, -0.9], "r²SCAN+rVV10": [0.0, 0.0, -0.2], "optB88-vdW": [-0.6, -1.0, -1.2], "RPBE": [-4.6, -4.3, -4.1], "range": [4.6, 4.3, 3.9], "range_without_RPBE": [0.6, 1.0, 1.0]}}}, "in_rev-vdW-DF2": {"apart": {"H2O*": "O to 1 Si", "H*": "H to 1 Si", "OH*": "O to 1 Si"}, "along_the_path": {"before": {"eV_against_the_top_on_the_structures_mesh": -0.3, "parting_O1–H3_Å": 0.99, "bonded": "O to 1 Si"}, "top": {"eV_against_the_top_on_the_structures_mesh": 0.0, "parting_O1–H3_Å": 1.25, "bonded": "O to 1 Si; H to 1 Pt"}, "after": {"eV_against_the_top_on_the_structures_mesh": -1.0, "parting_O1–H3_Å": 2.65, "bonded": "O to 1 Si; H to 1 Pt"}}, "at_the_top": {"bonds_to_the_slab_Å": {"O1–Si(s)": [1.82], "H3–Pt(s)": [1.9]}, "own_bonds_Å": {"O1–H2": 0.98, "O1–H3": 1.25}, "bader_charge_e": -0.29, "bader_charges_e": {"O1": -1.25, "H2": 0.59, "H3": 0.37}, "work_function_eV": {"clean": 5.07, "with_it": 4.83}, "d_band_centre_of_the_bonded_atoms_when_clean_eV": -3.27, "largest_move_of_a_slab_atom_Å": 0.18, "wavenumbers_cm-1": "1162i 131 250 438 511 782 1061 1311 3546", "structure_Å": "O1 0.00 0.00 1.41; H2 0.35 -0.88 1.66; H3 0.87 0.58 0.72; Si(s) -0.87 -0.02 -0.18; Pt(s) 1.11 1.22 -1.06"}}, "notes": ["No barrier was sought between the gas and its adsorbed state."], "run_times": ["a search for a fragment's poses with the learned potential PET-MAD (99 atoms): 636 s on 16 vCPUs (Intel Xeon).", "a search for a step's saddles with the learned potential PET-MAD (99 atoms): 904 s on 16 vCPUs (AMD EPYC).", "rev-vdW-DF2 search for a saddle and its ends in our DFT code, with the learned potential PET-MAD choosing the steps, 2 runs (99 atoms): 624 to 860 s each on 16 vCPUs (AMD EPYC, Intel Xeon).", "rev-vdW-DF2 relaxation of a slab in our DFT code (96 atoms): 43 s on 16 vCPUs (AMD EPYC).", "rev-vdW-DF2 single point on a slab in our DFT code, with a search for lower electronic states, 3 runs (96 to 99 atoms): 43 to 395 s each on 16 vCPUs (AMD EPYC).", "r²SCAN+rVV10 single point on a slab in our DFT code, with a search for lower electronic states, 2 runs (96 to 99 atoms): 122 to 204 s each on 16 vCPUs (AMD EPYC).", "optB88-vdW single point on a slab in our DFT code, with a search for lower electronic states, 2 runs (96 to 99 atoms): 40 to 54 s each on 16 vCPUs (AMD EPYC).", "RPBE single point on a slab in our DFT code, with a search for lower electronic states, 2 runs (96 to 99 atoms): 26 to 36 s each on 16 vCPUs (AMD EPYC).", "searches for saddles and their ends with a learned potential, and not DFT (99 atoms): 20 s on one shared H100.", "rev-vdW-DF2 force constants of an adsorbate by finite differences in our DFT code (99 atoms): 673 s on 16 vCPUs (AMD EPYC)."]}